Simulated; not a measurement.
{"formula": "Ag6Al5", "space_group": "Cm", "property": "Bader charges", "method": {"name": "r²SCAN, with Bader's analysis of the density", "program": "our DFT code", "known_error": "In our tests on over 100 crystals, our DFT code's and VASP's mean charges of an element differed by 0.01 e in the median, and by about 0.3 e at most, in perchlorates, where our DFT code's match a calculation with all the electrons."}, "notes": ["Sites are numbered by element in the order of the structure's list, and are given only where an element's atoms differ by 0.05 e or more.", "A Bader charge is not an oxidation state: in a salt it's usually smaller, and in an alloy it also counts how the atoms share the space.", "Our own script averages the atoms' charges, and gives any maximum of the density on a bond between two like atoms of a non-metal or metalloid to those atoms.", "Electrons between the atoms, as in an electride, count as an atom's unless the density has a maximum there."], "values": {"mean_charges_e": {"Ag": -0.56, "Al": 0.68}, "charges_of_unlike_sites_e": {"Ag1": -0.58, "Ag2": -0.84, "Ag3": -0.41, "Ag4": -0.43, "Ag5": -0.53, "Ag6": -0.59, "Al1": 0.75, "Al2": 0.53, "Al3": 0.73, "Al4": 0.76, "Al5": 0.61}, "mean_basin_volumes_Å3": {"Ag": 19.3, "Al": 13.1}}, "structure": {"cell": {"a": 14.839, "b": 2.909, "c": 8.408, "beta": 91.64}, "sites": [["Ag", "2a", 0, 0, 0], ["Ag", "2a", 0.0843, 0, 0.4357], ["Ag", "2a", 0.1793, 0, 0.898], ["Ag", "2a", 0.3659, 0, 0.8011], ["Ag", "2a", 0.7259, 0, 0.6146], ["Ag", "2a", 0.816, 0, 0.0927], ["Al", "2a", 0.2709, 0, 0.3568], ["Al", "2a", 0.4501, 0, 0.2662], ["Al", "2a", 0.5466, 0, 0.7195], ["Al", "2a", 0.6367, 0, 0.1687], ["Al", "2a", 0.9082, 0, 0.5397]], "relaxed_in": "r²SCAN", "starting_structure": "a calculated one from the Alexandria database"}, "ground_state": {"method": "r²SCAN", "program": "our DFT code", "energy_above_hull_meV_per_atom": 36, "magnetic_order": "none"}, "run_times": {"this_property": ["Our DFT code, r²SCAN single point with Bader charges (11 atoms, 480 k-points): 17 s on 16 vCPUs (AMD EPYC)."]}}